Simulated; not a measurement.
{"material": "In(101) on NiSi(011) (MnP structure)", "family": "metal films on silicides and a germanide", "design": {"metal": "In(101)", "substrate": "NiSi(011)"}, "interface": "In(101) on NiSi(011) (MnP structure)", "metal_structure": "body-centred tetragonal", "model": "A clean film on a clean face, at 0 K. It is strained to a common cell with at least six of its atoms to a layer, and never to a smaller one or a multiple of that, even where the two lattices match, so it usually meets the face at many different sites. The work of adhesion is the work to part them, or twice the metal's surface energy if that is less. The contact angle follows from it by the Young–Dupré equation.", "method": "r²SCAN+rVV10 with PAW at 450 eV, in the DFT code. The learned potential PET-MAD searched for the face's reconstruction and the film's placing, and DFT relaxed the lowest that it found, with the ceramic's lower half held and the film's outer layers rigid. There is no dipole correction. Each material's crystal and surface energy, and an insulator's band edges, were calculated once beforehand, and aren't among this design's timed runs.", "check_against_measurements": {"summary": "No measurement of wetting was found for these crystals, so the values are unchecked. On insulating oxides and halides, the same method's changes were 0.73 J/m² off, against 0.84 for predicting none.", "properties": {}}, "known_limit": "The work to part is the strained film's, while the metal's surface energy is the unstrained one. The contact angle, the cap on the work of adhesion and any interface energy therefore mix the two, and may be biased where the strain changes the film's area by over 5%, as it does in this cell. The size of that bias wasn't calculated.", "work_of_adhesion_J_per_m2": 1.03, "work_to_part_J_per_m2": 1.69, "work_to_part_before_sides_relax_J_per_m2": 1.89, "work_to_part_by_PET_MAD_J_per_m2": 1.35, "contact_angle_degrees": 0, "metal_surface_energy_J_per_m2": 0.52, "ceramic_surface_energy_mean_of_both_faces_J_per_m2": 1.97, "first_layer_above_highest_ceramic_atom_angstrom": 2.05, "first_layer_to_nearest_ceramic_atom": {"In–Si": {"least_angstrom": 2.69, "mean_angstrom": 2.86}, "In–Ni": {"least_angstrom": 2.65, "mean_angstrom": 3.24}}, "in_the_top_angstrom_of_a_cell_of_the_bare_face": "2 Si and 4 Ni", "area_angstrom2": 99.2, "film_principal_strains": [-0.0069, -0.0441], "angle_as_laid_between_film_shortest_in_plane_bond_and_face_shortest_repeat_degrees": 72.5, "k_mesh": [3, 2, 1], "crystals": ["NiSi is indexed in Pnma, with a = 5.106 Å, b = 3.337 Å, c = 5.549 Å, as DFT relaxed it. It started from the Crystallography Open Database's entry 2300558, which PET-MAD relaxed first."], "structure_relaxed_by_PET_MAD": {"cell_angstrom": [[5.106, 6.475, 0.0], [-10.213, 6.475, 0.0], [0.0, 0.0, 29.065]], "elements": ["Si", "Si", "Si", "Si", "Si", "Si", "Ni", "Ni", "Ni", "Ni", "Ni", "Ni", "Ni", "Ni", "Ni", "Ni", "Ni", "Ni", "Si", "Si", "Si", "Si", "Si", "Si", "Si", "Si", "Si", "Si", "Si", "Si", "Ni", "Ni", "Ni", "Ni", "Ni", "Ni", "Ni", "Ni", "Ni", "Ni", "Ni", "Ni", "Si", "Si", "Si", "Si", "Si", "Si", "Si", "Si", "Si", "Si", "Si", "Si", "Ni", "Ni", "Ni", "Ni", "Ni", "Ni", "Ni", "Ni", "Ni", "Ni", "Ni", "Ni", "Si", "Si", "Si", "Si", "Si", "Si", "In", "In", "In", "In", "In", "In", "In", "In", "In", "In", "In", "In", "In", "In", "In", "In", "In", "In", "In", "In", "In", "In", "In", "In", "In", "In", "In", "In", "In", "In", "In", "In", "In", "In", "In", "In", "In", "In", "In", "In", "In", "In", "In", "In"], "positions_angstrom": [[-1.682, 9.286, 5.5], [-6.788, 9.286, 5.5], [-1.682, 2.811, 5.5], [-5.974, 6.049, 5.501], [4.239, 6.049, 5.501], [-0.868, 6.049, 5.501], [-5.103, 7.994, 6.281], [0.003, 1.52, 6.281], [0.003, 7.994, 6.281], [-2.553, 11.231, 6.278], [2.553, 4.756, 6.278], [-2.553, 4.756, 6.278], [-5.17, 4.122, 6.485], [-5.17, 10.596, 6.485], [-0.064, 4.122, 6.485], [-2.487, 7.359, 6.486], [-7.593, 7.359, 6.486], [2.62, 7.359, 6.486], [-9.283, 6.051, 7.211], [0.93, 6.051, 7.211], [-4.177, 6.051, 7.211], [-3.479, 9.289, 7.211], [1.627, 2.815, 7.211], [-3.479, 2.815, 7.211], [-6.713, 4.282, 8.248], [-6.713, 10.757, 8.248], [-1.606, 4.282, 8.248], [-0.946, 7.519, 8.248], [-6.053, 7.519, 8.248], [-0.946, 1.044, 8.248], [-5.066, 9.448, 8.989], [0.041, 2.973, 8.989], [0.041, 9.448, 8.989], [-7.7, 6.211, 8.989], [2.513, 6.211, 8.989], [-2.594, 6.211, 8.989], [-5.15, 5.654, 9.337], [-5.138, 12.126, 9.345], [-0.033, 5.655, 9.317], [-2.522, 8.886, 9.328], [-7.615, 8.892, 9.331], [-2.516, 2.416, 9.331], [-4.168, 7.569, 10.112], [-9.252, 7.57, 10.086], [0.951, 7.566, 10.095], [-3.495, 10.801, 10.127], [1.611, 4.332, 10.074], [-3.499, 4.337, 10.069], [-0.914, 9.106, 11.089], [-6.032, 9.077, 11.13], [-0.917, 2.59, 11.101], [-6.747, 5.874, 11.134], [3.455, 5.826, 11.108], [-1.621, 5.858, 11.089], [-5.058, 11.016, 11.891], [0.055, 4.546, 11.786], [-5.037, 4.555, 11.844], [-2.593, 7.803, 11.848], [-7.734, 7.798, 11.892], [2.502, 7.764, 11.872], [-2.514, 10.42, 12.151], [2.552, 3.909, 12.084], [-2.517, 3.907, 12.025], [-0.026, 7.178, 12.082], [-5.106, 7.151, 12.147], [-0.03, 0.664, 12.051], [-4.222, 9.115, 12.896], [0.835, 2.664, 12.9], [0.933, 9.116, 12.912], [-8.568, 5.908, 12.939], [1.606, 5.848, 12.906], [-3.378, 5.857, 12.865], [-6.371, 13.46, 14.377], [-5.202, 16.085, 15.418], [-8.546, 15.501, 15.579], [-4.27, 18.987, 15.545], [-7.428, 18.269, 15.282], [-10.977, 17.618, 14.378], [-6.572, 21.034, 14.312], [-10.138, 20.458, 15.018], [-13.106, 20.349, 15.216], [-13.849, 17.04, 15.296], [-1.636, 16.842, 14.579], [-2.701, 18.554, 18.126], [-6.897, 15.019, 18.186], [-10.307, 14.512, 18.078], [-6.117, 18.059, 18.238], [-9.345, 17.494, 18.034], [-12.566, 16.806, 18.147], [-8.368, 20.425, 17.49], [-11.615, 19.745, 18.101], [-14.898, 19.17, 17.641], [-10.713, 22.691, 18.094], [-3.711, 15.649, 18.101], [-1.025, 18.004, 20.866], [-5.203, 14.473, 20.866], [-8.452, 13.884, 20.866], [-4.274, 17.416, 20.866], [-7.524, 16.827, 20.866], [-10.773, 16.239, 20.866], [-6.595, 19.77, 20.866], [-9.845, 19.182, 20.866], [-13.094, 18.593, 20.866], [-8.916, 22.125, 20.866], [-12.166, 21.536, 20.866], [-6.776, 13.353, 23.565], [-5.847, 16.296, 23.565], [-9.097, 15.707, 23.565], [-4.919, 19.239, 23.565], [-8.168, 18.65, 23.565], [-11.418, 18.062, 23.565], [-7.24, 21.593, 23.565], [-10.49, 21.005, 23.565], [-13.739, 20.416, 23.565], [-14.668, 17.473, 23.565], [-2.598, 16.884, 23.565]]}, "structure_relaxed_by_DFT": {"cell_angstrom": [[5.106, 6.475, 0.0], [-10.213, 6.475, 0.0], [0.0, 0.0, 29.065]], "elements": ["Si", "Si", "Si", "Si", "Si", "Si", "Ni", "Ni", "Ni", "Ni", "Ni", "Ni", "Ni", "Ni", "Ni", "Ni", "Ni", "Ni", "Si", "Si", "Si", "Si", "Si", "Si", "Si", "Si", "Si", "Si", "Si", "Si", "Ni", "Ni", "Ni", "Ni", "Ni", "Ni", "Ni", "Ni", "Ni", "Ni", "Ni", "Ni", "Si", "Si", "Si", "Si", "Si", "Si", "Si", "Si", "Si", "Si", "Si", "Si", "Ni", "Ni", "Ni", "Ni", "Ni", "Ni", "Ni", "Ni", "Ni", "Ni", "Ni", "Ni", "Si", "Si", "Si", "Si", "Si", "Si", "In", "In", "In", "In", "In", "In", "In", "In", "In", "In", "In", "In", "In", "In", "In", "In", "In", "In", "In", "In", "In", "In", "In", "In", "In", "In", "In", "In", "In", "In", "In", "In", "In", "In", "In", "In", "In", "In", "In", "In", "In", "In", "In", "In"], "positions_angstrom": [[-1.682, 9.286, 5.5], [-6.788, 9.286, 5.5], [-1.682, 2.811, 5.5], [-5.974, 6.049, 5.501], [4.239, 6.049, 5.501], [-0.868, 6.049, 5.501], [-5.103, 7.994, 6.281], [0.003, 1.52, 6.281], [0.003, 7.994, 6.281], [-2.553, 11.231, 6.278], [2.553, 4.756, 6.278], [-2.553, 4.756, 6.278], [-5.17, 4.122, 6.485], [-5.17, 10.596, 6.485], [-0.064, 4.122, 6.485], [-2.487, 7.359, 6.486], [-7.593, 7.359, 6.486], [2.62, 7.359, 6.486], [-9.283, 6.051, 7.211], [0.93, 6.051, 7.211], [-4.177, 6.051, 7.211], [-3.479, 9.289, 7.211], [1.627, 2.815, 7.211], [-3.479, 2.815, 7.211], [-6.713, 4.282, 8.248], [-6.713, 10.757, 8.248], [-1.606, 4.282, 8.248], [-0.946, 7.519, 8.248], [-6.053, 7.519, 8.248], [-0.946, 1.044, 8.248], [-5.066, 9.448, 8.989], [0.041, 2.973, 8.989], [0.041, 9.448, 8.989], [-7.7, 6.211, 8.989], [2.513, 6.211, 8.989], [-2.594, 6.211, 8.989], [-5.153, 5.645, 9.333], [-5.143, 12.118, 9.336], [-0.038, 5.648, 9.307], [-2.517, 8.88, 9.322], [-7.612, 8.884, 9.326], [-2.509, 2.407, 9.322], [-4.167, 7.567, 10.098], [-9.25, 7.563, 10.08], [0.958, 7.565, 10.09], [-3.506, 10.797, 10.121], [1.607, 4.328, 10.067], [-3.498, 4.33, 10.069], [-0.906, 9.104, 11.09], [-6.019, 9.079, 11.131], [-0.91, 2.583, 11.104], [-6.747, 5.871, 11.132], [3.461, 5.821, 11.111], [-1.614, 5.849, 11.091], [-5.049, 11.013, 11.922], [0.064, 4.536, 11.796], [-5.035, 4.55, 11.852], [-2.588, 7.794, 11.846], [-7.735, 7.796, 11.878], [2.509, 7.753, 11.876], [-2.518, 10.42, 12.123], [2.552, 3.904, 12.067], [-2.514, 3.905, 12.021], [-0.019, 7.174, 12.069], [-5.095, 7.153, 12.12], [-0.02, 0.659, 12.053], [-4.199, 9.104, 12.908], [0.842, 2.654, 12.912], [0.946, 9.105, 12.914], [-8.546, 5.916, 12.96], [1.607, 5.844, 12.915], [-3.376, 5.852, 12.865], [-6.31, 13.327, 14.408], [-5.208, 16.035, 15.424], [-8.479, 15.485, 15.564], [-4.287, 18.994, 15.548], [-7.426, 18.271, 15.287], [-11.02, 17.638, 14.356], [-6.522, 21.036, 14.297], [-10.104, 20.446, 15.043], [-13.073, 20.306, 15.285], [-13.822, 16.986, 15.358], [-1.596, 16.729, 14.54], [-2.725, 18.58, 18.136], [-6.877, 15.045, 18.19], [-10.317, 14.578, 18.057], [-6.14, 18.122, 18.203], [-9.364, 17.524, 17.999], [-12.557, 16.837, 18.181], [-8.408, 20.473, 17.542], [-11.638, 19.765, 18.128], [-14.921, 19.185, 17.583], [-10.745, 22.732, 18.13], [-3.712, 15.675, 18.125], [-1.05, 18.007, 20.803], [-5.228, 14.475, 20.803], [-8.478, 13.886, 20.803], [-4.3, 17.418, 20.803], [-7.549, 16.829, 20.803], [-10.799, 16.241, 20.803], [-6.621, 19.772, 20.803], [-9.87, 19.184, 20.803], [-13.12, 18.595, 20.803], [-8.942, 22.127, 20.803], [-12.191, 21.538, 20.803], [-6.801, 13.355, 23.502], [-5.873, 16.298, 23.502], [-9.122, 15.709, 23.502], [-4.944, 19.241, 23.502], [-8.194, 18.652, 23.502], [-11.443, 18.064, 23.502], [-7.265, 21.596, 23.502], [-10.515, 21.007, 23.502], [-13.764, 20.418, 23.502], [-14.693, 17.475, 23.502], [-2.623, 16.887, 23.502]]}, "work_of_adhesion_is_capped": "The calculated work to part is larger than the metal's own work of cohesion, so the work of adhesion is the latter. The work to part is the interface's, and a margin of under about 0.1 J/m² doesn't settle which would break first.", "run_times": ["search of a film's placings with PET-MAD (116 atoms): 95 s on 16 vCPUs (AMD EPYC).", "r²SCAN+rVV10 relaxation of a slab, 5 runs (44 to 116 atoms): 41 to 254 s each on 16 vCPUs (AMD EPYC, Intel Xeon)."]}